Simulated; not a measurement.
{"formula": "Nb9VO25", "space_group": "I-4", "property": "electronic permittivity and Born charges", "method": {"name": "HSE06 perturbation theory, with the ions held, on the structure from r²SCAN", "program": "dft", "known_error": "In our tests of HSE06 on 19 crystals without moments, the electronic permittivity was typically 2% from the measured one, and at worst 35% too low."}, "notes": ["The indices and the reflectance, at normal incidence, hold well below the gap and above the vibrations, and the polarisability is by Clausius and Mossotti's relation. A single permittivity is a mean over directions, and the single index and the reflectance follow from the mean electronic permittivity. The principal indices are listed lowest first, and the birefringence is their spread.", "Tensors have x along a and y in the plane of a and b, and a Born tensor is that of the atom at its site's listed position, with a row for each direction of the field. An element's sites are numbered in the structure's order.", "The remaining notes are on the crystal's structure and ground state.", "In our tests on thirteen oxides of pentavalent V, the gap in r²SCAN was from 13% narrower than the measured one to 30% wider, and more often wider."], "caution": "Some of these results are doubtful; see the notes after them.", "values": {"electronic_permittivity": 4.86, "refractive_index": 2.2, "principal_refractive_indices": [2.178, 2.217, 2.217], "birefringence": 0.039, "reflectance_below_the_gap": 0.141, "electronic_polarisability_Å3_per_formula_unit": 63.9, "electronic_permittivity_tensor": [[4.91, 0, 0], [0, 4.91, 0], [0, 0, 4.74]], "born_charges_e": [{"site": "Nb1", "mean": 9.51, "tensor": [[8.79, 0.77, 0], [-0.77, 8.79, 0], [0, 0, 10.94]]}, {"site": "Nb2", "mean": 7.56, "tensor": [[8.37, -0.12, -0.04], [-0.51, 7.05, 0.07], [-0.29, -0.14, 7.25]]}, {"site": "Nb3", "mean": 7.43, "tensor": [[7.18, 1.23, -0.19], [1.1, 8.19, 0.21], [-0.12, -0.59, 6.92]]}, {"site": "V", "mean": 5.04, "tensor": [[5.71, -1.48, 0], [1.48, 5.71, 0], [0, 0, 3.71]]}, {"site": "O1", "mean": -3.78, "tensor": [[-1.38, -0.1, 0], [0.1, -1.38, 0], [0, 0, -8.59]]}, {"site": "O2", "mean": -2.69, "tensor": [[-5.08, 1.76, 0.05], [1.78, -2.03, -0.03], [-0.23, 0.12, -0.95]]}, {"site": "O3", "mean": -3.0, "tensor": [[-2.5, -2.62, 0], [-2.06, -5.45, 0], [0.07, 0.08, -1.05]]}, {"site": "O4", "mean": -2.64, "tensor": [[-4.15, 2.39, -1.3], [1.9, -2.27, 0.91], [-0.87, 0.76, -1.5]]}, {"site": "O5", "mean": -3.14, "tensor": [[-1.46, -0.29, -0.01], [-0.31, -2.31, -0.08], [0.02, 0.02, -5.64]]}, {"site": "O6", "mean": -3.1, "tensor": [[-2.36, 0.3, 0.21], [0.31, -1.59, -0.18], [0.21, -0.04, -5.34]]}, {"site": "O7", "mean": -3.12, "tensor": [[-2.1, -2.33, -0.04], [-2.28, -6.05, -0.05], [0.01, 0.12, -1.2]]}]}, "structure": {"cell": {"a": 15.79, "c": 3.818}, "sites": [["Nb", "2a", 0, 0, 0], ["Nb", "8g", 0.106, 0.2183, 0.0002], ["Nb", "8g", 0.1161, 0.6752, 0.992], ["V", "2c", 0, 0.5, 0.25], ["O", "2b", 0, 0, 0.5], ["O", "8g", 0.012, 0.7204, 0.9924], ["O", "8g", 0.0515, 0.116, 0.0013], ["O", "8g", 0.055, 0.4271, 0.4894], ["O", "8g", 0.112, 0.2513, 0.4979], ["O", "8g", 0.1473, 0.6584, 0.5012], ["O", "8g", 0.1764, 0.783, 0.0076]], "relaxed_in": "r²SCAN", "starting_structure": "a calculated one from the Materials Project"}, "ground_state": {"method": "r²SCAN", "program": "dft", "energy_above_hull_meV_per_atom": 0, "magnetic_order": "none"}, "notes_on_the_results": {"notes": ["The structure's stability wasn't tested in HSE06. In r²SCAN a vibration at Γ is imaginary, at 137i cm⁻¹."]}, "run_times": {"this_property": ["HSE06 single point (35 atoms, 12 k-points): 40 s on 16 vCPUs (AMD EPYC).", "HSE06 DFPT permittivity and Born charges with their ground state (35 atoms, 12 k-points, further k-points of its own for the field's response): 2.0 min on 32 vCPUs (AMD EPYC).", "Together these used 74 vCPU-minutes."]}}